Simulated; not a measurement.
{"formula": "Ba3Ti2O7", "space_group": "Fmm2", "property": "spontaneous polarisation and its reversal", "method": {"name": "r²SCAN, by the Berry phase along a path from a relaxed non-polar structure, at 0 K", "program": "The DFT code, with our own scripts for that structure, the path, the branch and the barrier", "known_error": "In our tests on 22 ferroelectric phases, the polarisation at 0 K was typically 28% from the one measured at finite temperature and usually too high, by half or more in all five with barriers under 5 meV per atom. At worst it was 6.6 times the measured one in SrBi₂Ta₂O₉ and 3.5 times in Sn₂P₂S₆, or 1.9 and 2.3 times other published values, which we took up only after seeing those misses. No measurement tests the barrier or the field."}, "notes": ["The polarisation is the change from the reference, a non-polar structure halfway to the reversed crystal, on the one branch that the Berry phase follows over 5 points of a path from there to the crystal, which are interpolated and not relaxed. It is the charge that this route carries, and one that moves other atoms, or turns whole molecules, can give another size or the opposite sign.", "The reference was relaxed with its symmetry held, and is given with its own axes, origin and order of sites.", "The shifts of the crystal's sites run from the reference to the crystal, and are measured from the mean of the O atoms.", "The reference is the top of the path. Another route could be easier.", "The ideal field comes from the path's steepest slope of the energy against the polarisation, with the whole crystal turning over at once. Real crystals switch at far lower fields, by moving the walls between domains, if they don't break down first.", "The remaining notes are on the crystal's structure and ground state.", "The gap in r²SCAN is typically 20 to 30% too narrow, by our tests."], "values": {"spontaneous_polarisation_μC_per_cm2": 26.4, "switching_barrier_upper_bound_meV_per_atom": 2.4, "polar_well_depth_upper_bound_meV_per_atom": 2.4, "ideal_switching_field_upper_bound_MV_per_cm": 1.6, "its_components_along_the_axes_μC_per_cm2": {"c": -26.4}, "quanta_between_branches_μC_per_cm2": {"c": 53.0}, "shifts_along_the_polarisation_Å": {"Ba1": 0.09, "Ba2": 0.08, "Ti": 0.16, "O1": 0.0, "O2": 0.01, "O3": 0.0}, "reference_band_gap_eV": 2.3, "reference_energy_above_the_crystal_meV_per_atom": 2.4, "reference_structure": {"space_group": "I4/mmm", "cell": {"a": 4.004, "c": 21.34}, "sites": [["Ba", "2a", 0, 0, 0], ["Ba", "4e", 0, 0, 0.1833], ["Ti", "4e", 0, 0, 0.405], ["O", "2b", 0, 0, 0.5], ["O", "4e", 0, 0, 0.3142], ["O", "8g", 0, 0.5, 0.0945]]}}, "structure": {"cell": {"a": 5.697, "b": 21.234, "c": 5.714}, "sites": [["Ba", "4a", 0, 0, 0], ["Ba", "8c", 0, 0.1835, 0.0013], ["Ti", "8c", 0, 0.0949, 0.4881], ["O", "4a", 0, 0, 0.515], ["O", "8c", 0, 0.1861, 0.5145], ["O", "16e", 0.2449, 0.0945, 0.266]], "relaxed_in": "r²SCAN", "starting_structure": "a calculated one from the Materials Project"}, "ground_state": {"method": "r²SCAN", "program": "dft", "energy_above_hull_meV_per_atom": 5, "magnetic_order": "none"}, "notes_on_the_results": {"notes": ["The path has a gap at every point that was calculated."]}, "run_times": {"this_property": ["r²SCAN relaxation (12 atoms, 64 k-points, 10 steps): 34 s on 4 vCPUs (AMD EPYC).", "r²SCAN single point (12 atoms, 243 k-points): 4 s on 4 vCPUs (AMD EPYC).", "r²SCAN single point with band energies, 3 runs (12 atoms, 64 k-points): from 4 s (bands at 12 k-points) to 6 s (bands at 52 k-points) on 4 vCPUs (AMD EPYC), summing to 15 s.", "r²SCAN single point with Berry-phase polarisation, 5 runs (12 atoms, 7×7×7 k-mesh): 19 to 35 s each on 4 vCPUs (AMD EPYC), summing to 2.6 min.", "Together these used 14 vCPU-minutes."]}}